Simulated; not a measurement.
{"formula": "GdAl2", "space_group": "Fd-3m", "property": "the elastic constants, and the bulk, shear and Young's moduli", "method": {"name": "small strains, starting from the crystal as relaxed in vdW-DF3-opt2", "program": "VASP 6.6.1", "run_in": "vdW-DF3-opt2", "as_run": ["VASP strained the relaxed crystal, in vdW-DF3-opt2."], "in_general": "The cell is strained slightly along each independent direction, its atoms are relaxed, and the elastic constants are read from the stresses, in the ground state's own method and magnetic order. The moduli are Hill's means for a dense polycrystal at 0 K. They say how a perfect crystal gives at first, and nothing of when it yields or breaks. Our DFT code, VASP or ABINIT gives the forces and stresses, and our own scripts fit the constants to them. Outside our DFT code they also relax the atoms, and they correct VASP's stress for its cutoff."}, "notes": ["VASP strained the relaxed crystal, in vdW-DF3-opt2."], "values": {"bulk_modulus_in_GPa": 78, "shear_modulus_in_GPa": 61, "Young's_modulus_in_GPa": 146}, "structure": {"origin_choice": 2, "cell": {"a": 7.869}, "sites": [["Gd", "8a", 0.125, 0.125, 0.125], ["Al", "16d", 0.5, 0.5, 0.5]], "relaxed_in": "vdW-DF3-opt2", "starting_structure": "a calculated one from the Materials Project"}, "notes_on_the_results": {"notes": ["Elastic constants in GPa (atoms relaxed under strains of about 2%): C₁₁ = 166, C₁₂ = 33.8, C₄₄ = 58.5.", "A polycrystal, by Hill's mean: bulk modulus 77.9 GPa, shear modulus 61.4 GPa, Young's modulus 146 GPa, Poisson's ratio 0.19."]}, "run_times": {"this_calculation": ["The learned potential PET-OMat, finite-difference Hessian to precondition DFT's relaxation, 3 runs (6 atoms): 1 to 9 s each on 4 vCPUs (Intel Xeon), summing to 18 s.", "VASP, vdW-DF3-opt2 relaxation in a fixed cell for the elastic constants, 3 runs (6 atoms, 12×12×12 k-mesh, spin-polarised): from 2.8 min (1 step) to 9.7 min (2 steps) on 16 vCPUs (Intel Xeon), summing to 21 min.", "Together these used 5.6 vCPU-hours."]}}